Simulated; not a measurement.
{"formula": "ScTiTa2C4", "space_group": "P2/m", "property": "relaxed structure and formation energy", "method": {"name": "r²SCAN", "program": "dft", "known_error": "On alloys and other crystals with few anions or none in our tests, it missed measured formation enthalpies by 0.05 eV per atom and volumes by 1.5% on average. Its competing phases and elements may have used any of our builds. Put on one zero, their energies agreed within 0.13 meV per atom in nine of ten, but about one magnetic run in fifty ended in another state."}, "notes": ["A learned potential took the relaxation's first steps, and DFT finished it. No distortion of lower symmetry was looked for, except any that an order of spins or orbitals brings, so the crystal may be unstable against one.", "The values with spin–orbit coupling rest on a further run, with no atom moved. All the others leave it out.", "The hull is built from a list of measured and predicted phases of these elements, in the same method. Most of those were relaxed by a learned potential and then loosely by DFT, which in a few left the potential's cell as it was.", "In our tests the cohesive energies of 22 transition metals missed by 0.4 eV per atom on average, and a compound carries its elements' errors in proportion.", "The states at the Fermi level are averaged over about 0.1 eV.", "A label such as Ta1 counts that element's sites, in the structure's order.", "Our list of phases has no other structure of this formula, so none was compared."], "values": {"formation_energy_eV_per_atom": -0.861, "energy_above_hull_meV_per_atom": 14, "cohesive_energy_eV_per_atom": 7.75, "band_gap_eV": 0.0, "states_at_fermi_level_per_eV_per_atom": 0.2, "unenhanced_sommerfeld_coefficient_mJ_per_K2_per_mol_of_atoms": 0.48, "density_g_per_cm3": 9.37, "volume_Å3_per_atom": 11.14, "magnetic_order": "none", "formation_energy_with_spin_orbit_eV_per_atom": -0.858, "band_gap_with_spin_orbit_eV": 0.0, "states_at_fermi_level_with_spin_orbit_per_eV_per_atom": 0.2, "dimensions_of_bonding": 3, "is_polar": false, "nearest_neighbours_Å": {"Ta–C": 2.19, "Ti–C": 2.23, "Sc–C": 2.27}, "neighbours": {"Sc": "6 C at 2.27 Å, 2 Sc at 3.15 Å, 4 Ti at 3.16 Å and 6 Ta at 3.16 Å [ScC₆ octahedron]", "Ti": "6 C at 2.23 Å, 2 Ti at 3.15 Å, 4 Sc at 3.16 Å and 6 Ta at 3.16 Å [TiC₆ octahedron]", "Ta1": "6 C (2 at 2.23 and 4 at 2.24 Å), 6 Ta (2 at 3.15 and 4 at 3.16 Å), 4 Sc at 3.16 Å and 2 Ti at 3.16 Å [TaC₆ octahedron]", "Ta2": "6 C (4 at 2.19 and 2 at 2.20 Å), 6 Ta (2 at 3.15 and 4 at 3.16 Å), 4 Ti at 3.16 Å and 2 Sc at 3.16 Å [TaC₆ octahedron]", "C1": "3 Ta (1 at 2.20 and 2 at 2.24 Å), 2 Ti at 2.23 Å and 1 Sc at 2.27 Å", "C2": "3 Ta (2 at 2.19 and 1 at 2.23 Å), 1 Ti at 2.23 Å and 2 Sc at 2.27 Å"}, "lowest_mixture_of_other_formulas": [{"formula": "Sc2Ta3C5", "space_group": "C2/m", "share_of_atoms": 0.625, "formation_energy_eV_per_atom": -0.83, "structure_is_from": "our own calculations"}, {"formula": "Ti2TaC3", "space_group": "Pnma", "share_of_atoms": 0.375, "formation_energy_eV_per_atom": -0.95, "structure_is_from": "Alexandria"}], "energy_above_that_mixture_meV_per_atom": 14}, "structure": {"cell": {"a": 5.468, "b": 3.154, "c": 5.477, "beta": 109.35}, "sites": [["Sc", "1a", 0, 0, 0], ["Ti", "1e", 0.5, 0.5, 0], ["Ta", "1f", 0, 0.5, 0.5], ["Ta", "1g", 0.5, 0, 0.5], ["C", "2m", 0.2543, 0, 0.747], ["C", "2n", 0.2588, 0.5, 0.259]], "relaxed_in": "r²SCAN", "before_relaxation": {"source": "a calculated one from the Alexandria database", "space_group": "P2/m", "cell": {"a": 5.479, "b": 3.17, "c": 5.487, "beta": 109.32}, "sites": [["Sc", "1a", 0, 0, 0], ["Ti", "1e", 0.5, 0.5, 0], ["Ta", "1f", 0, 0.5, 0.5], ["Ta", "1g", 0.5, 0, 0.5], ["C", "2m", 0.2547, 0, 0.7478], ["C", "2n", 0.2584, 0.5, 0.258]]}}, "notes_on_the_results": {"notes": ["Through its 6 C, Sc shares edges with 2 Sc, 4 Ti and 6 Ta, and corners with 6 Ta. Through its 6 C, Ti shares edges with 4 Sc, 2 Ti and 6 Ta, and corners with 6 Ta. Through its 6 C, Ta1 shares edges with 4 Sc, 2 Ti and 6 Ta, and corners with 6 Ti. Through its 6 C, Ta2 shares edges with 2 Sc, 4 Ti and 6 Ta, and corners with 6 Sc.", "The formation energy is relative to hcp Sc (ferromagnetic in r²SCAN, unlike the real metal; the moments lower that metal by about 40 meV per Sc atom), ω-Ti (lower in r²SCAN than its usual form), bcc Ta and graphite.", "The relaxed crystal is itself among the listed phases, one from Alexandria.", "No lower state came from starting with parallel or opposed spins."]}, "run_times": {"relaxation_and_ground_state": ["The learned potential PET-MAD, first guess at the structure, which DFT may not use (8 atoms): 12 s on 4 vCPUs (AMD EPYC).", "r²SCAN single point, 7 runs (8 atoms): from 7 s (336 k-points, light settings) to 16 s (336 k-points, spin-polarised, light settings) on 4 vCPUs (AMD EPYC), summing to 75 s.", "r²SCAN single point, 6 runs: from 7 s to 11 s (both of those: 16 atoms, 192 k-points, spin-polarised, light settings) on 16 vCPUs (AMD EPYC), summing to 60 s.", "r²SCAN relaxation, 2 runs (8 atoms): 6 s (420 k-points, 5 steps) and 10 s (960 k-points, 4 steps) on 16 vCPUs (AMD EPYC).", "r²SCAN single point with band energies (8 atoms, 490 k-points, bands at 690 k-points): 12 s on 16 vCPUs (AMD EPYC).", "r²SCAN single point with density of states (8 atoms, 250 k-points, 2,000-point k-mesh for the density of states): 9 s on 16 vCPUs (AMD EPYC).", "r²SCAN+SOC single point with density of states (8 atoms, 250 k-points, 2,000-point k-mesh for the density of states): 24 s on 16 vCPUs (AMD EPYC).", "Together these used 38 vCPU-minutes."]}}